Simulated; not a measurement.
{"formula": "Ca2CuF6", "space_group": "Cmce", "property": "a calculation that gave no result", "of": {"calculation": "magnetocrystalline anisotropy", "settings": {"functional": "r2SCAN", "self-consistent": true}}, "method": {"name": "magnetocrystalline anisotropy, for the crystal as relaxed in r²SCAN+U (U = 3 eV on Cu)", "program": "dft"}, "notes": ["The remaining notes are on the crystal's structure and ground state.", "In our tests on five chlorides and bromides, the gap in r²SCAN with a U was up to 1.5 eV too narrow. We have tested no fluoride, whose gap may be several eV too narrow.", "r²SCAN+U can choose the wrong magnetic order, or give one to a crystal that really has none."], "caution": "The crystal's structure or ground state is in some doubt; see the notes after the results.", "structure": {"cell": {"a": 15.818, "b": 5.405, "c": 5.399}, "sites": [["Ca", "8d", 0.3356, 0, 0], ["Cu", "4a", 0, 0, 0], ["F", "8e", 0.25, 0.2386, 0.25], ["F", "16g", 0.0835, 0.1779, 0.8211]], "relaxed_in": "r²SCAN+U (U = 3 eV on Cu)", "starting_structure": "a guess, made by putting other elements into another crystal's structure, and relaxing or resizing it with learned potentials"}, "ground_state": {"method": "r²SCAN+U", "program": "dft", "energy_above_hull_meV_per_atom": 4, "magnetic_order": "ferromagnetic", "kind_of_order_is_decided_in_this_method": false}, "notes_on_the_results": {"notes": ["The anisotropy is not settled, since in a self-consistent run the spins cant by 41°, so that the order is no longer collinear. The finest k-mesh has 36 points, with a smearing of 0.05 eV.", "The remaining notes are on the crystal's structure and ground state.", "The magnetic order is undecided, since the lowest states are too close to rank with confidence."]}, "run_times": {"this_calculation": ["r²SCAN single point with force-theorem magnetic anisotropy, stopped by an error (18 atoms, 36 k-points, spin-polarised): 23 s on 16 vCPUs (AMD EPYC).", "r²SCAN single point (18 atoms, 36 k-points, spin-polarised): 30 s on 4 vCPUs (AMD EPYC).", "pymatgen, Ewald sums of magnetic dipoles: 1 s on 4 vCPUs (Intel Xeon).", "r²SCAN+SOC single point, 5 runs (18 atoms, 36 k-points): 42 s to 11 min each on 16 vCPUs (AMD EPYC), summing to 15 min.", "Together these used 4.1 vCPU-hours."]}}